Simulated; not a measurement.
{"formula": "Pd9AgAl2", "space_group": "P4/mmm", "property": "orbital make-up of the electronic states", "method": {"name": "r²SCAN, with Löwdin's projections of the states", "program": "our DFT code", "known_error": "In our tests on 61 crystals, our DFT code and VASP agreed within 0.05 eV on a centre and 1 point on a share nine times in ten, but another choice of orbitals often changes a share by 10 to 60% of itself, and typically moves a centre by 0.1 eV, or by 0.3 for an early metal's d and 0.7 for a metal's p."}, "notes": ["Our DFT code projects the states on free atoms' orbitals, made orthogonal by Löwdin's method, and our own script averages over energy, so counts and shares are approximate.", "A shell's centre is the mean energy of the middle 80% of its filled states, over all its element's atoms, and its marks are the means around their 10% and 90% points. Its count includes its share of the bonds, so a formally empty shell has one too.", "Energies are from the Fermi level, and states are counted down to −12 eV, or −17 for Al 3p. A shell may have gaps between its marks, so its centre is a mean and needn't be a level. Weight in a distant band can pull a mark far out, and the centre too.", "Densities of states are of both spins, and are converged to about 5%, except beside narrow peaks and in dips. Those at the Fermi level are averaged over about 0.1 eV, so beside a steep edge they take in its tail.", "The rest of the states lies in shells that aren't named, such as most elements' outer s, or in no orbital, as between the atoms. Most metals' empty p shells aren't projected on, so their neighbours' counts and shares take in part of that weight."], "values": {"filled_shells": {"Pd 4d": {"electrons_per_atom": 9.3, "centre_eV": -2.69, "lower_mark_eV": -4.8, "upper_mark_eV": -0.8}, "Ag 4d": {"electrons_per_atom": 9.8, "centre_eV": -4.46, "lower_mark_eV": -5.4, "upper_mark_eV": -2.1}, "Al 3p": {"electrons_per_atom": 1.9, "centre_eV": -3.96, "lower_mark_eV": -5.9, "upper_mark_eV": -1.3}}, "states_at_the_fermi_level_per_eV_per_atom": 0.8, "mean_states_per_eV_per_atom_in_ranges_from_the_fermi_level": {"−1.5 to 0 eV": 1.34, "−0.3 to 0 eV": 0.97, "0 to 0.3 eV": 0.61, "0 to 1.5 eV": 0.31}, "shares_at_the_fermi_level_percent": {"Pd 4d": 80, "Al 3p": 3, "Ag 4d": 2, "the rest": 15}, "states_at_the_fermi_level_per_eV_per_atom_of_its_element": {"Pd 4d": 0.86, "Ag 4d": 0.15, "Al 3p": 0.14}}, "structure": {"cell": {"a": 3.936, "c": 11.482}, "sites": [["Pd", "1a", 0, 0, 0], ["Pd", "2e", 0, 0.5, 0.5], ["Pd", "2g", 0, 0, 0.3372], ["Pd", "4i", 0, 0.5, 0.1755], ["Ag", "1c", 0.5, 0.5, 0], ["Al", "2h", 0.5, 0.5, 0.3348]], "relaxed_in": "r²SCAN", "starting_structure": "a calculated one from the Alexandria database"}, "ground_state": {"method": "r²SCAN", "program": "our DFT code", "energy_above_hull_meV_per_atom": 47, "magnetic_order": "none"}, "notes_on_the_results": {"notes": ["Within 1.5 eV of the Fermi level the density of states, per eV and atom and averaged over about 0.1 eV, is highest (2.19) at −1.40 eV. Within 1.5 eV of the Fermi level it is lowest (0.19) at +1.00 eV."]}, "run_times": {"this_property": ["Our DFT code, r²SCAN single point with density of states (12 atoms, 243 k-points, 1,734-point k-mesh for the density of states): 20 s on 16 vCPUs (AMD EPYC)."]}}